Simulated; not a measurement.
{"formula": "KInS2", "space_group": "C2/c", "property": "a calculation that gave no result", "of": "the gap's shift by zero-point motion and by warming, and its slope", "method": {"name": "the gap with temperature, starting from the crystal as relaxed in r²SCAN+rVV10", "program": "Our DFT code for the ground state", "settings": {"functional": "PBEsol"}, "in_general": "Second-order perturbation theory (Allen, Heine and Cardona, non-adiabatic) shifts the ground state's band edges by PBEsol's or r²SCAN's harmonic phonons, corrected for long polar waves. Thermal expansion comes from a learned potential, which relaxes the crystal itself, and its effect from the ground state's method. Anharmonicity, spin–orbit coupling and excitons are omitted. PBE's zero-point shifts mostly lie within 25% of measured ones (Miglio and others, 2020), and slopes are usually too gentle. A run that names no functional takes r²SCAN where the tool allows that for the crystal, and otherwise PBEsol. In our tests on 15 crystals, r²SCAN's zero-point shifts were 40% over measured ones at the median. PBEsol's shifts are ABINIT's or Quantum ESPRESSO 7.5's, with our own pseudopotentials. r²SCAN's are VASP's, from displaced supercells. Our scripts join the sums and work out α, the expansion, supercells' force constants and, outside ABINIT, the longest waves."}, "notes": ["Its times may leave out other runs that it had begun."], "structure": {"cell": {"a": 10.991, "b": 10.99, "c": 14.999, "beta": 101.72}, "sites": [["K", "8f", 0.0412, 0.1966, 0.3819], ["K", "8f", 0.2089, 0.4506, 0.1195], ["In", "8f", 0.0992, 0.1827, 0.6549], ["In", "8f", 0.1497, 0.4309, 0.8479], ["S", "4e", 0, 0.4336, 0.25], ["S", "4e", 0, 0.9536, 0.25], ["S", "8f", 0.0443, 0.3146, 0.9494], ["S", "8f", 0.2008, 0.0627, 0.5522], ["S", "8f", 0.2387, 0.1959, 0.2447]], "relaxed_in": "r²SCAN+rVV10", "starting_structure": "a measured one from the Crystallography Open Database"}, "notes_on_the_results": {"notes": ["On the meshes that this cell's shape and symmetry call for, the gap with temperature could outlast the 20 hours that a run is given here."]}}